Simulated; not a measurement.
{"formula": "KSmF4", "space_group": "Pnma", "property": "surface energy and band edges", "of": {"face": "(1 0 1)", "termination": "F, with half a plane of F at 0.22 Å, K at 0.46 Å, half a plane of F at 0.88 Å and Sm at 1.67 Å beneath it as cut"}, "method": {"name": "r²SCAN on a slab, with HSE06 for the band edges that are marked so", "program": "our DFT code", "known_error": "In our tests on ten faces, ionisation energies were on average 0.4 eV off in HSE06 and 0.8 in r²SCAN, and up to 1.1 and 1.7 too low (MgO), and seven faces' affinities 0.3 and 0.4 eV off on average, and up to 0.9 and 1.2; the surface energy is untested."}, "notes": ["The band edges are the crystal's own, and leave out the face's states in the gap.", "The cut isn't flat, but goes round some atoms.", "The cut breaks 19.6 K–F (2.58 to 3.27 Å) and 6.5 Sm–F (2.37 Å) bonds per nm², for the two new faces together.", "The band edges leave out the 4f levels of Sm, which may really lie in the gap and set the ionisation energy or the affinity.", "The slab is bare and stoichiometric. A learned potential (PET-OMat) chose its cut and starting positions, from which r²SCAN relaxed it, with its middle held. A reconstruction may have been missed.", "The remaining notes are on the crystal's structure and ground state.", "Sm is calculated as trivalent, with its 4f electrons held in the core, so their moment and levels are left out. Its PAW file is pslibrary's, regenerated with an added f projector that was set by agreement with VASP.", "Sm's empty 4f level may really lie below the conduction band, and narrow the gap.", "The gap in r²SCAN is usually too narrow, unless a real 4f level lies inside it."], "caution": "Some of these results are doubtful; see the notes after them.", "values": {"surface_energy_J_per_m2": 0.61, "ionisation_energy_eV": 8.22, "electron_affinity_eV": 0.02, "ionisation_energy_hse06_eV": 9.31, "electron_affinity_hse06_eV": -0.22, "gap_at_face_eV": 6.73, "filled_surface_states_above_valence_top_eV": 0.26, "empty_surface_states_below_conduction_bottom_eV": 1.2, "tensile_surface_stress_averaged_over_directions_N_per_m": 0.9, "outer_atoms_move_out_from_slab_middle_A": {"F": -0.17}}, "structure": {"cell": {"a": 6.154, "b": 3.673, "c": 15.447}, "sites": [["K", "4c", 0.2226, 0.25, 0.2024], ["Sm", "4c", 0.2514, 0.25, 0.9401], ["F", "4c", 0.0045, 0.25, 0.058], ["F", "4c", 0.0913, 0.25, 0.8082], ["F", "4c", 0.1045, 0.25, 0.3669], ["F", "4c", 0.1357, 0.25, 0.5367]], "relaxed_in": "r²SCAN", "starting_structure": "a measured one from the Crystallography Open Database", "slab": {"atoms": 72, "thickness_A": 17.2, "surface_cell": {"a": 3.67, "b": 16.63, "gamma": 90.0}}}, "ground_state": {"method": "r²SCAN", "program": "our DFT code", "energy_above_hull_meV_per_atom": 0, "magnetic_order_without_4f_moments": "none"}, "notes_on_the_results": {"notes": ["The lowest of the face's empty states lies only 1.23 eV under the vacuum level, and so may reach well outside the face.", "The gap is wider than any in our tests, so the band edges may be off by more than in those.", "The remaining notes are on the crystal's structure and ground state.", "Learned potentials relaxed some other structures of this formula and put them higher, and DFT didn't calculate them, so one may still be lower."]}, "run_times": {"this_property": ["The learned potential PET-OMat, first guess at the structure, which DFT may not use (24 atoms): 14 s on 4 vCPUs (AMD EPYC).", "The learned potential PET-OMat, screening and relaxations of candidate slabs, 4 runs: from 2.1 min (at most 128 atoms, 1 face) to 10 min (at most 128 atoms, 15 faces) on 16 vCPUs, summing to 21 min.", "Our DFT code, r²SCAN relaxation in a fixed cell, 6 runs (cell with vacuum): from 20 s (24 atoms, 15 k-points, 5 steps) to 99 s (120 atoms, 5 k-points, 5 steps) on 16 vCPUs (Intel Xeon), summing to 4.5 min.", "Our DFT code, r²SCAN single point, 6 runs: from 21 s (24 atoms, 8 k-points, cell with vacuum) to 58 s (48 atoms, 4 k-points, cell with vacuum) on 4 vCPUs (Intel Xeon), summing to 4.1 min.", "Our DFT code, r²SCAN single point, 6 runs (cell with vacuum): from 21 s (72 atoms, 4 k-points) to 1.9 min (120 atoms, 12 k-points) on 16 vCPUs (Intel Xeon), summing to 5.3 min.", "Our DFT code, r²SCAN single point with band energies, 3 runs (cell with vacuum): from 1.7 min (48 atoms, 24 k-points, bands at 26 k-points) to 4.5 min (120 atoms, 12 k-points, bands at 15 k-points) on 16 vCPUs (Intel Xeon), summing to 8.0 min.", "Our DFT code, r²SCAN single point with band energies, 2 runs (24 atoms, bands at 1 k-point): 14 s (18 k-points) and 21 s (24 k-points) on 4 vCPUs (Intel Xeon).", "Our DFT code, HSE06 single point with band energies (24 atoms, 18 k-points, bands at 2 k-points): 1.8 min on 16 vCPUs (Intel Xeon).", "Our DFT code, HSE06 single point, 3 runs (cell with vacuum): from 3.3 min (24 atoms, 8 k-points) to 3.7 h (72 atoms, 4 k-points) on 16 vCPUs (Intel Xeon), summing to 4.1 h.", "Together these used 77 vCPU-hours.", "These runs were for 3 cuts of its faces together."]}}